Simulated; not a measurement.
{"formula": "FeNi", "space_group": "P-6m2", "property": "Bader charges", "method": {"name": "r²SCAN, with Bader's analysis of the density", "program": "our DFT code", "known_error": "In our tests on over 100 crystals, our DFT code's and VASP's mean charges of an element differed by 0.01 e in the median, and by about 0.3 e at most, in perchlorates, where our DFT code's match a calculation with all the electrons."}, "notes": ["A Bader charge is not an oxidation state: in a salt it's usually smaller, and in an alloy it also counts how the atoms share the space.", "Our own script averages the atoms' charges, and gives any maximum of the density on a bond between two like atoms of a non-metal or metalloid to those atoms.", "Electrons between the atoms, as in an electride, count as an atom's unless the density has a maximum there.", "The remaining notes are on the crystal's structure and ground state.", "r²SCAN puts the magnetic metals Cr, Fe and Co too low in energy beside many of their compounds, so one that has been made can seem unstable, most of all where that element is among its competing phases.", "r²SCAN can give a metal moments that are too large, or that the real one lacks, and can choose the wrong order."], "caution": "The crystal's structure or ground state is in some doubt; see the notes after the results.", "structure": {"cell": {"a": 2.496, "c": 4.124}, "sites": [["Fe", "1a", 0, 0, 0], ["Ni", "1d", "1/3", "2/3", 0.5]], "relaxed_in": "r²SCAN", "starting_structure": "a calculated one from the Alexandria database"}, "values": {"mean_charges_e": {"Fe": 0.21, "Ni": -0.21}, "mean_basin_volumes_Å3": {"Fe": 10.8, "Ni": 11.4}}, "ground_state": {"method": "r²SCAN", "program": "our DFT code", "energy_above_hull_meV_per_atom": 122, "magnetic_order": "ferromagnetic"}, "notes_on_the_results": {"notes": ["The remaining notes are on the crystal's structure and ground state.", "The crystal lies 122 meV per atom above another structure of this formula, a measured one (COD 9010017) in space group P4/mmm."]}, "run_times": {"this_property": ["Our DFT code, r²SCAN single point with Bader charges (2 atoms, 10,816 k-points, spin-polarised): 97 s on 4 vCPUs (Intel Xeon)."]}}